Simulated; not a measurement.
{"formula": "Sc6RhAg5", "space_group": "Cmmm", "property": "electric field gradients and quadrupole couplings", "method": {"name": "r²SCAN", "program": "dft", "known_error": "In our tests on 74 crystals, 83 quadrupole couplings of various elements lay typically 10% from the measured ones, and within 25% four times in five, though small ones can be far off."}, "notes": ["The gradients are for atoms at rest. Vzz is the tensor's principal value of largest size. A coupling is the size of eQVzz/h, for the isotope's tabulated quadrupole moment Q (Stone, IAEA, INDC(NDS)-0833, 2021). A site's number counts its element's sites in the structure's order."], "caution": "Some of these results are doubtful; see the notes after them.", "values": {"sites": {"Sc1": {"Vzz_1e21_V_per_m2": -1.02, "asymmetry": 0.84, "Vzz_axis": "along a", "isotope": "45Sc", "quadrupole_coupling_size_MHz": 5.43, "highest_NQR_line_MHz": 1.08}, "Sc2": {"Vzz_1e21_V_per_m2": -0.69, "asymmetry": 0.64, "Vzz_axis": "at 15° to its shortest bond (to Rh)", "isotope": "45Sc", "quadrupole_coupling_size_MHz": 3.68, "highest_NQR_line_MHz": 0.754}, "Rh": {"Vzz_1e21_V_per_m2": -1.51, "asymmetry": 0.6}, "Ag1": {"Vzz_1e21_V_per_m2": 1.94, "asymmetry": 0.4}, "Ag2": {"Vzz_1e21_V_per_m2": -0.8, "asymmetry": 0.2}, "Ag3": {"Vzz_1e21_V_per_m2": 0.96, "asymmetry": 0.38}}}, "structure": {"cell": {"a": 4.784, "b": 14.335, "c": 6.765}, "sites": [["Sc", "4k", 0, 0, 0.2373], ["Sc", "8n", 0, 0.3402, 0.2438], ["Rh", "2b", 0.5, 0, 0], ["Ag", "2c", 0.5, 0, 0.5], ["Ag", "4i", 0, 0.1718, 0], ["Ag", "4j", 0, 0.1688, 0.5]], "relaxed_in": "r²SCAN", "starting_structure": "a calculated one from the Alexandria database"}, "ground_state": {"method": "r²SCAN", "program": "dft", "energy_above_hull_meV_per_atom": 12, "magnetic_order": "none"}, "notes_on_the_results": {"notes": ["At Sc1, a coarser mesh of k-points changes the gradient by 10%.", "At Sc2, a coarser mesh of k-points changes the gradient by 15%.", "At Rh, Ag1, Ag2 and Ag3, a coarser mesh of k-points may change the gradient by up to a quarter, or by 0.04 × 10²¹ V/m² where it is small.", "Where the asymmetry is near 1, Vzz's sign and axis say little."]}, "run_times": {"this_property": ["r²SCAN single point with electric field gradients, 2 runs (12 atoms): 13 s (384 k-points) and 15 s (900 k-points) on 16 vCPUs."]}}